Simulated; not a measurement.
{"formula": "Rb3HfF7", "space_group": "Cm", "property": "electric field gradients and quadrupole couplings", "method": {"name": "r²SCAN", "program": "dft", "known_error": "In our tests on 74 crystals, 83 quadrupole couplings of various elements lay typically 10% from the measured ones, and within 25% four times in five, though small ones can be far off."}, "notes": ["The gradients are for atoms at rest. Vzz is the tensor's principal value of largest size. A coupling is the size of eQVzz/h, for the isotope's tabulated quadrupole moment Q (Stone, IAEA, INDC(NDS)-0833, 2021). A site's number counts its element's sites in the structure's order.", "Spin–orbit coupling is left out, which can move the gradients at and beside Hf. In our tests it moved some heavy elements' by next to nothing, and Bi's in Bi₂Se₃ by over half.", "The remaining notes are on the crystal's structure and ground state.", "The gap of a halide in r²SCAN is typically 25 to 35% too narrow, by our tests."], "caution": "The crystal's structure or ground state is in some doubt; see the notes after the results.", "values": {"sites": {"Rb1": {"Vzz_1e21_V_per_m2": 8.16, "asymmetry": 0.24, "Vzz_axis": "at 79° to its shortest bond (to F)", "isotope": "87Rb", "quadrupole_coupling_size_MHz": 26.4, "highest_NQR_line_MHz": 13.3}, "Rb2": {"Vzz_1e21_V_per_m2": 6.33, "asymmetry": 0.77, "Vzz_axis": "at 64° to its shortest bond (to F)", "isotope": "87Rb", "quadrupole_coupling_size_MHz": 20.4, "highest_NQR_line_MHz": 11.2}, "Hf": {"Vzz_1e21_V_per_m2": -3.45, "asymmetry": 0.54, "isotope": "177Hf", "quadrupole_coupling_size_MHz": 281, "highest_NQR_line_MHz": 58.4}, "F1": {"Vzz_1e21_V_per_m2": 5.82, "asymmetry": 0.18}, "F2": {"Vzz_1e21_V_per_m2": 4.99, "asymmetry": 0.64}, "F3": {"Vzz_1e21_V_per_m2": 4.74, "asymmetry": 0.52}, "F4": {"Vzz_1e21_V_per_m2": 4.81, "asymmetry": 0.41}, "F5": {"Vzz_1e21_V_per_m2": 4.9, "asymmetry": 0.77}}}, "structure": {"cell": {"a": 8.795, "b": 8.435, "c": 7.11, "beta": 124.29}, "sites": [["Rb", "2a", 0, 0, 0], ["Rb", "4b", 0.0042, 0.2634, 0.5058], ["Hf", "2a", 0.4551, 0, 0.9722], ["F", "2a", 0.1681, 0, 0.765], ["F", "2a", 0.3711, 0, 0.1909], ["F", "2a", 0.6318, 0, 0.868], ["F", "4b", 0.1324, 0.3361, 0.212], ["F", "4b", 0.3797, 0.2057, 0.7822]], "relaxed_in": "r²SCAN", "starting_structure": "a calculated one from the Alexandria database"}, "ground_state": {"method": "r²SCAN", "program": "dft", "energy_above_hull_meV_per_atom": 0, "magnetic_order": "none"}, "notes_on_the_results": {"notes": ["The remaining notes are on the crystal's structure and ground state.", "Learned potentials relaxed some other structures of this formula and put them higher, and DFT didn't calculate them, so one may still be lower."]}, "run_times": {"this_property": ["r²SCAN single point with electric field gradients (11 atoms, 175 k-points): 29 s on 4 vCPUs (Intel Xeon)."]}}